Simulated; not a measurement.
{"material": "amorphous Y₁O₀.₉₁N₀.₃₉ on GaN", "family": "amorphous insulators on GaN and silicon carbide", "design": {"channel": "GaN", "host": "Y", "guest": null, "share": 0.1, "nitrogen": 0.3}, "what": "band alignment of amorphous Y₁O₀.₉₁N₀.₃₉ on GaN(0001)", "method": "The line-up is the mean of 9 stacks in r²SCAN, and the insulator's edges are the median of 4 vibrating cells in dielectric-dependent PBE0. All were quenched with the learned potential PET-MAD. The channel's edges are HSE06's, with spin–orbit coupling. The code is our DFT code, but for the channel's lattice and spin–orbit shift and the permittivity, which are VASP's. The interfaces are abrupt, with no interlayer. A stack has a gap if r²SCAN gives it over 0.3 eV at its one k-point. The others are averaged in, and the barriers are unsound if they are the majority. VASP is version 6.6.1, in our patched build r9 for the channel, and its unpatched build for the permittivity. Stacks and cells of the glass are tested by their structures, with limits of our own, and those that fail are left out of the means. A stack fails if no chain of bonds leads through its insulator, if it holds a molecule of N₂, or if it partly crystallised. A cell of the glass fails for either of the last two reasons, and also counts as partly crystallised if neighbouring cations' bond-order vectors q₆ overlap by over 0.5 on average. One with a bond between two anions is also run in r²SCAN on 2×2×2 k-points, and fails unless it has a gap of at least 0.5 eV there. Any that fail several tests are counted under only one. The method's own check against measurements was made without these tests. The optical permittivity is from r²SCAN in VASP.", "check_against_measurements": {"summary": "Barriers for holes were compared with 18 photoemission values from three groups, mostly of simple oxides on GaN. A change of insulator within one group's values was 0.63 eV off, against 1.03 eV for predicting no change, but among the metal oxides alone it was hardly better than predicting no change. Barriers for electrons failed the same check (1.6 eV off, no better than no change), and oxynitrides, the interface's own dipole and the other properties are unchecked.", "properties": {"barrier for holes": {"bar": "missed, with an error in a change of 0.63 eV, where 0.5 was allowed and predicting no change gives 1.03", "least_change_taken_as_resolved": "0.65 eV"}}, "failed": {"barrier for electrons": "an error in a change of 1.63 eV, against a bar of 0.50 and 1.60 for predicting no change"}}, "known_limit": "Against 12 measured cases on GaN and SiC, ten of this method's conduction edges were within about 0.8 eV, as often high as low. MgO's was about 3 eV too low, and that of an oxide of Al and Ti 1.5 eV too high. So a change in the barrier for electrons between insulators was no better than predicting none.", "caveats": ["By our own rule, a cell is partly crystallised if its cations' strongest Bragg peak is over half a perfect crystal's. Glassy ones have 0.15 to 0.4 of it, and some lie between.", "The hybrid's gaps of these glasses can miss those of real films by about 2 eV either way. Silica's is 9.9 eV against a measured 8.9 (Afanas'ev and Stesmans, 2000), and MgO's barriers on GaN are 2.3 eV for holes and 0.1 for electrons, against a measured 1.2 and 2.8 (Supardan and colleagues, 2019)."], "percent_of_stacks_with_a_gap": 100.0, "channel_gap_ev": 3.154, "values": {"electron_barrier_ev": 0.59, "hole_barrier_ev": -0.434, "insulator_gap_ev": 3.309, "density_g_cm3": 4.755, "optical_permittivity": 4.536}, "standard_errors_of_sampling": {"electron_barrier_ev": 0.155, "hole_barrier_ev": 0.108, "insulator_gap_ev": 0.083, "density_g_cm3": 0.049, "optical_permittivity": 0.051}, "tests_of_the_structures": {"stacks": {"calculated": 10, "passed": 9, "partly_crystallised": 1}, "cells_of_the_glass": {"calculated": 6, "passed": 4, "partly_crystallised": 2}}, "definitions": "The barrier for holes is the channel's valence edge less the insulator's, and that for electrons is the insulator's conduction edge less the channel's. By our own rule, the glass's valence edge passes over one filled level for every 20 anions, which in oxides usually puts it 0.2 to 0.7 eV under the highest, and with nitrogen can put it further. Its conduction edge passes over up to as many empty levels that are spread over fewer than ten atoms.", "run_times": ["r²SCAN and HSE06 on the channel's crystal in our DFT code (4 atoms): 11 s on 16 vCPUs (Intel Xeon).", "melt, quench and vibrations of the glass with PET-MAD, 6 runs (99 atoms): 997 to 1,136 s each on 4 vCPUs (Intel Xeon).", "r²SCAN relaxation of the glass in our DFT code, 6 runs (99 atoms): 90 to 743 s each on 16 vCPUs (AMD EPYC).", "levels of the glass in our DFT code, once with HSE06 and twice with dielectric-dependent PBE0, 6 runs (99 atoms): 201 to 365 s each on 16 vCPUs (AMD EPYC).", "melt and quench of the insulator on the channel with PET-MAD, 10 runs (282 atoms): 809 to 3,004 s each on 16 vCPUs (AMD EPYC, Intel Xeon).", "r²SCAN relaxation of the stack in our DFT code, 10 runs (372 atoms): 436 to 1,652 s each on 16 vCPUs (AMD EPYC, Intel Xeon)."]}